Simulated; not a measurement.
{"material": "amorphous SiO₂/largely crystalline HfO₂ with an oxide layer of 50% Ca and 50% Mg, at 10.9×10¹⁴ cations/cm²", "family": "thinner and thicker dipole layers between amorphous silica and largely crystalline hafnia", "design": {"dopant": "Ca", "codopant": "Mg", "share": 50, "cations": 12}, "added_cations_1e14_per_cm2": {"Ca": 5.44, "Mg": 5.44}, "method": "Learned potentials made this structure. NEP89 quenched the two films, and PET-MAD relaxed them, and then, with every mass set to 25 u, melted the middle of the stack at 5000 K, held it at 3200 K for 4.5 ps, cooled it to 1400 K in 9 ps and then to 100 K, and relaxed it. r²SCAN at 500 eV (PAW, Γ point, dipole correction) then relaxed it for up to 12 steps, towards 0.12 eV/Å. Atoms tagged 0 stayed where the potentials put them, and those tagged 2 moved as one body. The undoped stacks' and crystalline oxides' values were calculated beforehand in the DFT code, with the same PAW files. A threshold shift is the vacuum step of a blank, which is the same stack with a layer of HfO₂, less this stack's. The blank's layer has as many cations as this one. What HSE06 adds to the blank is taken from a blank with eight. No cell was tested for whether bonds still join the silica to the hafnia.", "check_against_measurements": "At this dose the method failed its check. With La, Al and Y, mean shifts from the blank were 0.37 V off, where predicting no shift gives 0.29, though the three came out in the measured order. From the stack with no layer, which wasn't the check's zero, they were 0.20 V off. The measured values were interpolated or scaled from other doses, and the other elements and quantities are unchecked at this one. No measured shift was compared for Ca. Measured with Mg alone, in other stacks: −0.2 V (Ritzenthaler et al., ICICDT 2015) and −0.5 V (Sato et al., VLSI Symposium 2008), both at unknown doses.", "limits": "There is no silicon channel, gate metal or fixed charge, and the layer was put at the interface by hand. The potentials have no explicit long-range electrostatics. PET-MAD's energies favour large dipoles more than r²SCAN's do, so it probably exaggerates differences between layers. The slab's free faces can set its gap. The melt's height is fixed by an assumed volume for each oxide, which the added thickness mostly repeats.", "note": "This is one small glass. Its step scatters from glass to glass by 0.6 to 1.2 V, depending on the layer, so only the mean of many is a prediction. A state's shares are as the DFT code divides it among the atoms, and another division would give other shares.", "zero_of_the_shifts": "The blank only adds HfO₂ to HfO₂, which should shift nothing, yet its vacuum step lies 0.41 ± 0.05 V from that of the stack with no layer, for an unknown cause. So the zero of these shifts is unsure by about that much, and those from the blank were mostly more negative than the measured ones.", "threshold_shift_of_all_cells_V": {"mean": -1.0, "standard_error": 0.08, "cells": 127, "mean_from_the_stack_with_no_layer": -0.579}, "r2SCAN": {"vacuum_step_hafnia_less_silica_eV": -0.62, "slab_gap_eV": 4.294, "highest_filled_state_shares": {"O": 0.95, "Si": 0.0, "Hf": 0.05, "Mg": 0.0, "Ca": 0.0}, "lowest_empty_state_shares": {"O": 0.64, "Si": 0.09, "Hf": 0.05, "Mg": 0.08, "Ca": 0.13}, "threshold_shift_V": -1.326, "largest_force_left_eV_per_angstrom": 0.089, "dopants": {"Ca": {"effective_coordination_number": 5.01, "oxygen_bond_angstrom": 2.361, "share_of_its_oxygens_on_Si": 0.5, "share_of_its_oxygens_on_Hf": 0.5}, "Mg": {"effective_coordination_number": 4.51, "oxygen_bond_angstrom": 2.026, "share_of_its_oxygens_on_Si": 0.32, "share_of_its_oxygens_on_Hf": 0.64}}, "Si_O_Si_bridges": 43, "oxygens_on_one_Si": 10, "O_O_bonds": 0}, "structure_from_the_learned_potentials": {"cell_angstrom": [10.5, 10.5, 29.0], "elements": "O O O O O Si O Si O O O O Si O Si O Si O Si O O O O Si O Si Si Si O Si O O O Si O Si Si O Si Si O O Si O O Si O Si O O O O O O O Si Si O O O O Si O O O O O O Si O O Si O O O O Hf O Hf Hf Hf Hf O O O O O O O Hf O O O O O O Hf O Hf Hf O O O O O O Hf O O O O Hf O Hf O O O Hf O Hf O O O O Hf O O O O O Hf Hf Hf O O Hf Hf O O Hf O Hf Hf Hf O O Mg Ca O O Mg O Mg Mg Mg O O Ca O Ca O Ca O Ca Mg Ca O O", "tags": "111010001010100110011111111010010001111111010010001100111010000001000010112111222221212221211121221211112122112121212222221122122212111112112112111111111111111111111111", "positions_angstrom": [[4.336, 1.616, 10.551], [2.603, 7.66, 9.779], [5.958, 4.183, 11.564], [7.817, 4.798, 7.901], [8.9, 3.092, 11.584], [1.522, 1.25, 6.15], [5.402, 3.393, 7.644], [4.64, 0.647, 6.281], [7.152, 8.404, 11.652], [2.52, 8.545, 5.33], [4.12, 4.642, 9.658], [1.077, 5.396, 6.631], [4.498, 0.408, 9.402], [9.558, 6.74, 7.862], [8.636, 4.002, 6.745], [9.422, 0.978, 9.142], [3.031, 7.452, 11.336], [3.071, 0.876, 6.036], [10.462, 2.067, 8.503], [3.669, 8.698, 12.048], [0.289, 4.71, 12.041], [7.731, 6.803, 9.745], [5.78, 10.163, 12.81], [10.06, 3.865, 10.812], [10.389, 0.165, 11.575], [0.238, 6.287, 12.478], [6.487, 9.907, 11.43], [1.106, 8.886, 6.047], [10.487, 1.569, 13.753], [4.436, 5.568, 5.649], [0.708, 10.421, 5.587], [0.464, 2.9, 9.838], [4.964, 9.688, 5.648], [10.241, 6.297, 6.443], [1.336, 2.779, 5.544], [0.889, 0.661, 12.786], [4.514, 4.714, 11.22], [7.731, 0.513, 11.184], [5.562, 2.122, 14.491], [9.216, 0.114, 10.488], [4.164, 6.262, 11.65], [9.584, 5.03, 9.817], [2.011, 4.146, 6.177], [9.074, 9.055, 10.062], [1.316, 8.785, 7.674], [4.153, 4.334, 8.129], [5.242, 3.48, 15.306], [5.995, 3.208, 6.12], [0.04, 7.7, 5.665], [4.352, 5.691, 7.27], [0.133, 6.452, 14.071], [1.659, 10.037, 13.633], [7.597, 3.036, 6.014], [9.241, 5.176, 5.775], [3.045, 10.197, 9.268], [3.528, 2.159, 11.919], [8.414, 7.792, 10.821], [9.753, 3.099, 7.486], [9.47, 7.052, 11.788], [5.626, 4.54, 5.255], [3.855, 8.33, 7.569], [4.02, 8.399, 5.939], [4.667, 7.1, 5.203], [5.421, 1.825, 5.516], [1.115, 1.322, 7.695], [5.629, 9.941, 10.057], [2.792, 3.655, 7.53], [5.012, 0.698, 7.865], [2.661, 8.774, 8.591], [3.067, 4.83, 5.135], [7.011, 2.252, 13.703], [8.626, 5.834, 8.83], [1.009, 8.058, 18.917], [5.779, 0.385, 20.238], [2.197, 2.03, 23.864], [9.065, 8.466, 19.696], [2.276, 6.71, 18.24], [7.308, 0.354, 18.139], [7.447, 8.427, 23.437], [2.195, 5.841, 22.342], [0.446, 8.428, 23.439], [0.447, 3.177, 23.439], [7.447, 6.954, 22.049], [9.083, 0.454, 20.155], [0.446, 9.679, 21.855], [2.189, 1.876, 16.511], [0.447, 1.706, 22.049], [5.697, 7.282, 23.863], [0.447, 4.429, 21.856], [3.962, 4.135, 19.758], [9.194, 9.721, 23.81], [3.832, 7.988, 18.272], [2.212, 5.592, 20.148], [1.936, 6.421, 16.256], [9.195, 2.03, 23.863], [7.503, 5.746, 18.319], [3.947, 8.427, 23.44], [7.445, 1.704, 22.049], [5.702, 1.623, 18.636], [5.696, 5.841, 22.341], [5.632, 5.528, 20.161], [2.178, 0.088, 20.123], [2.034, 2.998, 19.62], [9.259, 5.523, 20.266], [2.196, 7.28, 23.865], [6.84, 8.313, 17.745], [5.695, 0.592, 22.338], [9.196, 7.28, 23.864], [9.153, 1.538, 16.194], [4.144, 0.249, 18.215], [3.944, 4.427, 21.858], [0.268, 9.714, 19.751], [7.446, 9.678, 21.853], [0.451, 4.278, 19.796], [3.944, 9.677, 21.856], [0.374, 0.647, 18.249], [2.194, 9.722, 23.813], [2.195, 0.592, 22.34], [0.446, 6.955, 22.05], [9.196, 0.592, 22.338], [5.696, 2.031, 23.864], [5.695, 4.473, 23.815], [7.258, 8.49, 14.852], [7.194, 3.0, 17.924], [7.446, 3.176, 23.439], [3.946, 1.705, 22.05], [4.011, 8.721, 14.775], [3.946, 6.954, 22.053], [7.444, 4.428, 21.856], [2.193, 4.472, 23.816], [7.502, 4.299, 19.671], [9.196, 5.841, 22.34], [7.323, 9.413, 19.687], [9.332, 3.139, 19.348], [5.76, 3.068, 20.052], [10.481, 5.646, 15.997], [2.438, 1.367, 18.382], [9.196, 4.47, 23.812], [9.538, 7.311, 16.827], [5.572, 6.813, 18.516], [5.697, 9.722, 23.812], [8.95, 1.524, 18.154], [7.64, 7.168, 16.22], [3.946, 3.176, 23.44], [4.306, 1.757, 13.339], [0.443, 5.352, 18.1], [4.106, 9.458, 19.848], [3.195, 3.922, 16.248], [0.461, 3.842, 15.443], [5.7, 0.86, 15.492], [0.511, 1.881, 15.626], [5.763, 8.219, 20.015], [3.762, 10.122, 13.419], [6.721, 4.386, 16.417], [9.519, 6.859, 18.768], [5.842, 6.228, 16.421], [2.104, 1.445, 11.987], [1.969, 7.986, 14.515], [3.916, 5.359, 18.158], [9.166, 3.436, 13.973], [4.06, 2.783, 18.18], [5.549, 7.825, 13.452], [1.656, 7.001, 12.126], [5.029, 9.429, 16.542], [7.065, 2.628, 11.765], [7.791, 0.22, 14.792], [3.379, 3.755, 11.918], [8.388, 5.206, 15.541]]}, "structure_after_r2SCAN": {"cell_angstrom": [10.5, 10.5, 29.0], "elements": "O O O O O Si O Si O O O O Si O Si O Si O Si O O O O Si O Si Si Si O Si O O O Si O Si Si O Si Si O O Si O O Si O Si O O O O O O O Si Si O O O O Si O O O O O O Si O O Si O O O O Hf O Hf Hf Hf Hf O O O O O O O Hf O O O O O O Hf O Hf Hf O O O O O O Hf O O O O Hf O Hf O O O Hf O Hf O O O O Hf O O O O O Hf Hf Hf O O Hf Hf O O Hf O Hf Hf Hf O O Mg Ca O O Mg O Mg Mg Mg O O Ca O Ca O Ca O Ca Mg Ca O O", "tags": "111010001010100110011111111010010001111111010010001100111010000001000010112111222221212221211121221211112122112121212222221122122212111112112112111111111111111111111111", "positions_angstrom": [[4.298, 1.635, 10.508], [2.573, 7.63, 9.744], [6.018, 4.25, 11.457], [7.817, 4.798, 7.901], [8.955, 3.167, 11.62], [1.522, 1.25, 6.15], [5.402, 3.393, 7.644], [4.64, 0.647, 6.281], [7.203, 8.412, 11.618], [2.52, 8.545, 5.33], [4.068, 4.633, 9.655], [1.077, 5.396, 6.631], [4.504, 0.41, 9.401], [9.558, 6.74, 7.862], [8.636, 4.002, 6.745], [9.372, 1.003, 9.078], [3.076, 7.485, 11.287], [3.071, 0.876, 6.036], [10.462, 2.067, 8.503], [3.829, 8.747, 11.841], [0.47, 4.792, 11.871], [7.704, 6.778, 9.733], [5.859, 10.153, 12.82], [10.117, 3.889, 10.795], [10.478, 0.056, 11.364], [0.306, 6.332, 12.37], [6.534, 9.915, 11.422], [1.106, 8.886, 6.047], [10.362, 1.357, 13.602], [4.436, 5.568, 5.649], [0.708, 10.421, 5.587], [0.48, 2.881, 9.827], [4.964, 9.688, 5.648], [10.241, 6.297, 6.443], [1.336, 2.779, 5.544], [0.879, 0.593, 12.631], [4.538, 4.723, 11.196], [7.795, 0.507, 11.178], [5.47, 2.04, 14.391], [9.218, 0.083, 10.388], [4.172, 6.266, 11.624], [9.586, 5.0, 9.771], [2.011, 4.146, 6.177], [9.003, 9.056, 9.902], [1.316, 8.785, 7.674], [4.153, 4.334, 8.129], [5.121, 3.401, 15.172], [5.995, 3.208, 6.12], [0.04, 7.7, 5.665], [4.352, 5.691, 7.27], [0.08, 6.444, 13.95], [1.716, 9.987, 13.433], [7.597, 3.036, 6.014], [9.241, 5.176, 5.775], [3.058, 10.184, 9.271], [3.481, 2.154, 11.872], [8.429, 7.806, 10.741], [9.753, 3.099, 7.486], [9.573, 7.113, 11.635], [5.626, 4.54, 5.255], [3.855, 8.33, 7.569], [4.02, 8.399, 5.939], [4.667, 7.1, 5.203], [5.421, 1.825, 5.516], [1.115, 1.322, 7.695], [5.682, 10.0, 10.048], [2.792, 3.655, 7.53], [5.012, 0.698, 7.865], [2.661, 8.774, 8.591], [3.067, 4.83, 5.135], [6.896, 2.205, 13.577], [8.626, 5.834, 8.83], [0.888, 7.849, 18.701], [5.643, 0.167, 19.959], [2.047, 1.795, 23.605], [8.95, 8.264, 19.492], [2.179, 6.502, 18.052], [7.183, 0.121, 17.847], [7.297, 8.193, 23.178], [2.045, 5.606, 22.082], [0.296, 8.194, 23.18], [0.297, 2.942, 23.18], [7.297, 6.72, 21.79], [8.941, 0.249, 19.88], [0.296, 9.444, 21.595], [2.113, 1.637, 16.238], [0.297, 1.471, 21.79], [5.548, 7.048, 23.604], [0.297, 4.194, 21.597], [3.831, 3.907, 19.51], [9.044, 9.487, 23.551], [3.711, 7.789, 18.048], [2.081, 5.366, 19.902], [1.853, 6.258, 16.072], [9.046, 1.795, 23.604], [7.288, 5.449, 18.01], [3.797, 8.192, 23.181], [7.296, 1.47, 21.79], [5.567, 1.404, 18.346], [5.546, 5.606, 22.082], [5.495, 5.303, 19.916], [2.034, -0.114, 19.861], [1.877, 2.783, 19.334], [9.1, 5.31, 19.992], [2.046, 7.046, 23.606], [6.784, 8.084, 17.584], [5.545, 0.357, 22.079], [9.046, 7.046, 23.605], [9.015, 1.471, 15.949], [4.011, 0.021, 17.943], [3.794, 4.192, 21.599], [0.136, 9.524, 19.496], [7.296, 9.443, 21.594], [0.31, 4.05, 19.551], [3.794, 9.442, 21.596], [0.236, 0.428, 17.947], [2.044, 9.488, 23.554], [2.046, 0.357, 22.08], [0.297, 6.72, 21.791], [9.046, 0.358, 22.079], [5.546, 1.797, 23.604], [5.546, 4.238, 23.556], [7.174, 8.395, 14.732], [7.075, 2.766, 17.691], [7.296, 2.942, 23.18], [3.796, 1.47, 21.791], [3.957, 8.594, 14.607], [3.796, 6.719, 21.794], [7.294, 4.193, 21.597], [2.043, 4.237, 23.557], [7.358, 4.064, 19.424], [9.047, 5.607, 22.081], [7.199, 9.198, 19.441], [9.202, 2.918, 19.106], [5.621, 2.839, 19.785], [10.408, 5.498, 15.801], [2.314, 1.144, 18.115], [9.046, 4.236, 23.553], [9.459, 7.138, 16.654], [5.444, 6.606, 18.295], [5.547, 9.488, 23.553], [8.798, 1.324, 17.907], [7.564, 7.008, 16.029], [3.796, 2.942, 23.181], [4.223, 1.644, 13.265], [0.336, 5.153, 17.872], [3.986, 9.255, 19.598], [3.027, 3.751, 16.027], [0.426, 3.689, 15.262], [5.616, 0.79, 15.406], [0.411, 1.702, 15.448], [5.633, 7.998, 19.786], [3.782, 10.051, 13.322], [6.6, 4.287, 16.276], [9.51, 6.693, 18.582], [5.723, 6.156, 16.135], [2.006, 1.559, 11.908], [1.878, 7.986, 14.524], [3.811, 5.144, 17.913], [9.018, 3.212, 14.003], [3.913, 2.558, 17.941], [5.507, 7.686, 13.335], [1.73, 7.112, 12.159], [5.035, 9.231, 16.355], [7.104, 2.691, 11.673], [7.664, 0.099, 14.567], [3.461, 3.755, 11.957], [8.312, 5.053, 15.341]]}, "run_times": ["melt and quench of 2 cells with the learned potential PET-MAD, 64 runs (168 atoms): 3,122 to 6,261 s each on 4 vCPUs (AMD EPYC, Intel Xeon).", "r²SCAN relaxation, 127 runs (168 atoms): 114 to 1,164 s each on 16 vCPUs (AMD EPYC, Intel Xeon).", "HSE06 single point, 4 runs (168 atoms): 612 to 856 s each on 16 vCPUs (AMD EPYC, Intel Xeon)."]}